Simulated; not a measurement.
{"formula": "Na4Ti5O12", "space_group": "C2/m", "property": "Seebeck coefficient against doping and temperature", "of": {"carriers": "electrons"}, "method": {"name": "Boltzmann equation at a constant relaxation time, on r²SCAN's bands with spin–orbit coupling", "program": "The DFT code and BoltzTraP2 26.3.1", "known_error": "In our only tests with gaps over 1 eV in r²SCAN, on three oxides and TiCoSb, whose gaps reach 2.2 eV, it fell short of all 14 measured coefficients, typically by a third. Our checks add no k-points between the lines that a note describes, so a value can occasionally be off by several times what they show, above all where many bands cross near an edge, as in a supercell."}, "notes": ["Each mass is that of one parabolic band with as many electrons and the same conductivity or Seebeck coefficient.", "While one sign of carrier conducts, the coefficient depends on how the relaxation time changes with energy, and not on its length. The second set of values has scattering in proportion to the density of states, which in doped crystals missed measurements by more, nearly always falling short, and sometimes had the wrong sign.", "Doping only moves the Fermi level in the static crystal's bands, which is crude at 10²¹ per cm³. Phonon drag and polarons are left out, and whether the crystal can be so doped or so heated isn't calculated.", "The remaining notes are on the crystal's structure and ground state.", "In a wide-gap oxide of Ti, V, Nb, Ta, Mo or W, the gap in r²SCAN is typically 0 to 15% below the measured edge of absorption, by our tests."], "caution": "Some of these results are doubtful; see the notes after them.", "values": {"net_doping_per_cm3": [1e+18, 1e+19, 1e+20, 1e+21], "seebeck_coefficient_microvolt_per_K": {"300 K": [-728, -530, -335, -153], "600 K": [-805, -606, -408, -213], "900 K": [-845, -647, -448, -252]}, "seebeck_coefficient_with_scattering_by_density_of_states_microvolt_per_K": {"300 K": [-672, -475, -284, -132], "600 K": [-761, -562, -365, -171], "900 K": [-800, -602, -404, -206]}, "seebeck_coefficient_by_axis_microvolt_per_K": {"best conducting": {"300 K": [-748, -550, -354, -161], "600 K": [-810, -612, -413, -215], "900 K": [-847, -648, -450, -252]}, "second": {"300 K": [-628, -429, -233, -87], "600 K": [-784, -585, -390, -219], "900 K": [-858, -660, -463, -274]}, "third": {"300 K": [-648, -449, -252, -41], "600 K": [-705, -507, -309, -119], "900 K": [-766, -568, -370, -180]}}, "conductivity_over_relaxation_time_1e18_per_ohm_m_s": {"300 K": [0.0054, 0.054, 0.54, 5.5], "600 K": [0.005, 0.05, 0.5, 4.9], "900 K": [0.0042, 0.042, 0.42, 4.1]}, "conductivity_over_relaxation_time_by_axis_1e18_per_ohm_m_s": {"best conducting": {"300 K": [0.013, 0.13, 1.4, 15], "600 K": [0.014, 0.14, 1.4, 14], "900 K": [0.012, 0.12, 1.2, 11]}, "second": {"300 K": [0.0015, 0.015, 0.14, 0.77], "600 K": [0.00083, 0.0083, 0.081, 0.71], "900 K": [0.00069, 0.0069, 0.069, 0.66]}, "third": {"300 K": [0.0014, 0.014, 0.13, 0.64], "600 K": [0.00059, 0.0059, 0.057, 0.39], "900 K": [0.00033, 0.0033, 0.032, 0.26]}}, "fermi_level_above_the_conduction_band_bottom_eV": {"300 K": [-0.15, -0.09, -0.03, 0.05], "600 K": [-0.36, -0.24, -0.12, 0.01], "900 K": [-0.59, -0.41, -0.23, -0.05]}, "conductivity_mass_in_electron_masses": {"300 K": [5.2, 5.2, 5.2, 5.1], "600 K": [5.6, 5.6, 5.6, 5.8], "900 K": [6.7, 6.7, 6.7, 6.9]}, "seebeck_mass_in_electron_masses": {"300 K": [6.2, 6.2, 6.3, 6.3], "600 K": [5.6, 5.6, 5.5, 5.3], "900 K": [5.1, 5.1, 5.1, 4.9]}, "highest_power_factor_over_relaxation_time_1e10_W_per_m_K2_s": {"300 K": 13, "600 K": 22, "900 K": 26}, "doping_at_that_power_factor_per_cm3": {"300 K": 1e+21, "600 K": 1e+21, "900 K": 1e+21}, "seebeck_coefficient_at_that_power_factor_microvolt_per_K": {"300 K": -153, "600 K": -213, "900 K": -252}, "gap_of_these_bands_eV": 3.36}, "structure": {"cell": {"a": 26.535, "b": 2.957, "c": 6.245, "beta": 94.55}, "sites": [["Na", "4i", 0.0803, 0, 0.3849], ["Na", "4i", 0.1919, 0, 0.6006], ["Ti", "2a", 0, 0, 0], ["Ti", "4i", 0.2074, 0, 0.1077], ["Ti", "4i", 0.4034, 0, 0.1467], ["O", "4i", 0.0486, 0, 0.7784], ["O", "4i", 0.1351, 0, 0.0127], ["O", "4i", 0.282, 0, 0.1106], ["O", "4i", 0.2932, 0, 0.7004], ["O", "4i", 0.3768, 0, 0.3882], ["O", "4i", 0.4592, 0, 0.8703]], "relaxed_in": "r²SCAN", "starting_structure": "a calculated one from the Open Quantum Materials Database"}, "ground_state": {"method": "r²SCAN", "program": "dft", "energy_above_hull_meV_per_atom": 19, "magnetic_order": "none"}, "notes_on_the_results": {"notes": ["The electrons are so heavy that they may hop rather than move in bands, which the calculation assumes.", "The bands have a gap of 3.36 eV, against a gap of 3.37 eV without spin–orbit coupling.", "The sums count the calculated bands' states within 1.2 eV of the band edges, with BoltzTraP2's limit on the Fermi function's argument (fd._FD_XMAX) set to 60. For the second set, our script finds the mean squared velocity at each energy in bins of 0.005 meV, on up to eight randomly shifted k-meshes.", "BoltzTraP2 interpolated the bands from 1,877 k-points that symmetry leaves distinct, and misses further points near the edges by about 2 meV. The crystal's lattice planes lie up to 13.2 Å apart, so each k-point near a band edge was put on a line of 16 across the zone, at right angles to those planes. As a check, the sums were repeated with lines of half as many, and with a Fourier series that is smoother from one line to the next, each time with other random shifts. That changes the given tables of Seebeck coefficients and conductivities by 2% or less, with a coefficient's size taken as at least 86 μV/K and at most 500.", "The values without an axis are for grains of all orientations side by side. In so low a symmetry the axes are the conductivity's principal ones, which are found anew at each doping and temperature. It can conduct under 5% as well along the third as it does at best, so the coefficient there is of little use.", "The highest power factor is sought among the dopings of 10¹⁷ to 10²¹ per cm³ that give the coefficient the carriers' own sign, and leave the Fermi level within 0.5 eV of the gap. At 300, 600 and 900 K it is still rising at one of those limits.", "The remaining notes are on the crystal's structure and ground state.", "The crystal lies 19 meV per atom above another structure of this formula, one from the Materials Project in space group P-3."]}, "run_times": {"this_property": ["r²SCAN+SOC single point with band energies, 2 runs (21 atoms, 60 k-points): 45 s (bands at 64 k-points) and 2.8 min (bands at 148 k-points) on 16 vCPUs (Intel Xeon).", "r²SCAN+SOC single point with band energies, 8 runs (21 atoms, 60 k-points): from 61 s (bands at 214 k-points) to 6.1 min (bands at 213 k-points) on 16 vCPUs (Intel Xeon), summing to 25 min.", "BoltzTraP2, band interpolation and Boltzmann transport, 3 runs (21 atoms, 24 bands): from 40 s (945 irreducible k-points) to 94 s (1,877 irreducible k-points) on 4 vCPUs (AMD EPYC), summing to 3.8 min.", "Together these used 7.9 vCPU-hours."]}}